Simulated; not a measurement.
{"film": "amorphous InGaZnO₄ of low density (5.24 g/cm³)", "defect": "an oxygen vacancy", "method": "Plane-wave PAW DFT in VASP 6.6.1, with the potentials In_d, Ga_d_GW, Zn, O and H, at 450 eV, in a periodic amorphous cell of about 72 metal atoms, made self-consistent at the one k-point (¼, ¼, ¼). Each run begins with a rough one in PBEsol, which in a charged cell gives a BRMIX warning, as it starts from neutral atoms. Every run is a single point at a structure that r²SCAN relaxed in our DFT code, in a cell that a learned potential had quenched. A defect's structure is a minimum from a search about one site. It needn't be the lowest there, nor its charge the stable one. The cell has one defect for about 100 O, and a uniform background cancels any charge. Its O are matched to the perfect film's by the least movement, which also names any vacant site, and a distance from the defect is from the nearest of that site and its H. r²SCAN and LAK are meta-GGAs, and HSE06 is a screened hybrid. A quadrupole coupling, as NMR sees it, is C_Q = eQV_zz/h, where V_zz is the largest principal value in size of the electric field gradient at the nucleus, with the atoms at rest and no spin. η is that tensor's asymmetry, from 0 to 1, and near 1 the sign of C_Q means little. Q is 2.85783 for ²H, −25.58 for ¹⁷O, 772 for ¹¹⁵In, 107 for ⁷¹Ga and 122 for ⁶⁷Zn, in mb (Pyykkö, Mol. Phys. 116, 1328, 2018), the last good to 8%. The cores are frozen, so their polarisation is left out. The atoms described are any H, any hydroxyl's O, the nearest metal to any H on metal and, where electrons are trapped, the nearby metal or pair of metals whose spheres gain most s electrons in r²SCAN. Beside an H, those must also match the metals that hold the electrons in our DFT code. If that leaves no O or no metal, the most changed one is added, which is that within 4 Å whose 1s level the defect moves most, up or down. In, Ga and Zn count as bonded to O within 2.65, 2.35 and 2.5 Å, and to H within 2.45, 2.2 and 2.25, and H to O within 1.3.", "film's_making": "The film is modelled by 8 cubic, periodic and stoichiometric cells of 168 atoms, with no surface and no hydrogen of their own. A learned potential cooled each from a melt, at 10 K/ps from 1,900 to 700 K, in a swollen box that it then released, which left it less dense, with wider voids. r²SCAN relaxed the cells to zero pressure, though a cube keeps a shear stress of about 1 GPa, and aged them: it put a vacancy (neutral, and +2) or a proton at each O, or a hydride beside each metal atom, relaxed, undid that and relaxed again, and kept any form that was over 0.04 eV lower with no O–O or metal–metal bond. A wider search can still find lower ones. A sputtered or ALD film isn't made so, and its structure may differ.", "known_errors": "Against PySCF's r²SCAN with all electrons in 11 small molecules, the gradients at In, Ga and Zn were on average 10 to 12% too small with the usual potentials, and 2 to 4% with semicore ones, which free the next s and p shells. With either they were about 4% too small at O, and 3% too large at H. In four cells of amorphous InGaZnO₄, semicore potentials raised In's by 10%, Ga's by 9% and Zn's by 4%. No value here is corrected for that. In five defects' cells with the usual potentials, a cutoff of 600 eV or four k-points moved an element's in r²SCAN by under 1% on average. No larger cell was tried, and no second code has repeated a film.", "lab_check": "Against seven measured couplings of Zn, Ga and O in crystalline oxides and hydroxides, r²SCAN's median miss was 20%, which misses our bar of 15%, LAK's 20% and HSE06's 18%. r²SCAN's were 20 to 26% too small at three Ga, 43% at the one Zn, and up to 17% too large at three O. With semicore potentials, which we tried afterwards, its median miss was 18%. We found none at In or H, or in a film.", "series": "Quadrupole couplings: oxygen vacancies in amorphous InGaZnO₄ of low density (5.24 g/cm³)", "cell": {"name": "cell 8, site 117", "atoms_with_no_defect": "In24 Ga24 Zn24 O96", "side_Å": 13.34, "film's_density_g/cm³": 5.24}, "charge": "+2", "metals_about_the_vacant_site_in_the_perfect_film": "InGa2", "atoms_within_4_Å_of_the_defect_or_described_below,_by_their_numbers_in_this_cell,_xyz_in_Å": "the vacant site: 0.00 0.00 0.00; O 151: 1.40 1.06 -0.70; Ga 32: 1.56 0.17 1.07; O 93: 0.62 -1.41 1.17; Ga 27: -0.23 1.13 -1.62; O 123: -1.34 1.72 -0.17; In 4: -1.25 -2.21 0.68; O 158: 1.08 1.34 2.38; In 16: -0.14 2.64 1.36; O 145: -0.17 -0.12 -2.97; O 164: -2.51 -0.80 1.43; O 82: -1.04 -2.48 -1.42; O 127: 3.28 -0.26 0.88; Zn 59: -3.08 0.96 1.24; Ga 44: -1.26 -1.59 -3.05; Ga 29: 2.30 2.73 -1.03; O 159: -0.44 2.69 -2.59; O 92: 1.50 3.54 0.40; In 0: 1.80 -3.08 1.51", "nuclei": [{"nucleus": "¹⁷O of atom 123", "is": "the most changed O within 4 Å", "neighbours_(and_how_many_O_each_metal_has)": "Ga at 1.92 Å (4 O), In at 2.16 Å (4 O), In at 2.37 Å (6 O), Zn at 2.37 Å (4 O)", "from_the_defect_Å": 2.19, "in_the_perfect_film": "Zn at 2.00 Å (4 O), In at 2.04 Å (4 O), In at 2.08 Å (5 O)", "moved_from_there_Å": 0.74, "in_the_perfect_film_in_r²SCAN": {"C_Q_MHz": 6.03, "η": 0.37}, "C_Q_MHz": {"r²SCAN": -3.92, "LAK": -3.78, "HSE06": -4.03}, "η": {"r²SCAN": 0.47, "LAK": 0.46, "HSE06": 0.47}}, {"nucleus": "⁷¹Ga of atom 29", "is": "the most changed metal within 4 Å", "neighbours": "O at 1.83, 1.86, 1.87 and 1.93 Å; nearest metal Zn at 2.96 Å", "from_the_defect_Å": 3.72, "in_the_perfect_film": "O at 1.81, 1.85, 1.86 and 1.86 Å; nearest metal Zn at 3.01 Å", "moved_from_there_Å": 0.24, "in_the_perfect_film_in_r²SCAN": {"C_Q_MHz": -7.0, "η": 0.61}, "C_Q_MHz": {"r²SCAN": 19.3, "LAK": 19.3, "HSE06": 19.8}, "η": {"r²SCAN": 0.83, "LAK": 0.83, "HSE06": 0.84}}], "other_atoms_within_4_Å": {"columns": "the atom (and its neighbours), its distance from the defect in Å, C_Q in MHz in the perfect film in r²SCAN, the same here in r²SCAN, LAK and HSE06, and η here in r²SCAN", "rows": ["O 151 (Ga3, was Ga2Zn) 1.89 3.96 5.58 5.28 5.69 0.28", "Ga 32 (4 O) 1.90 15.6 24.6 24.6 25.3 0.65", "O 93 (In2Ga) 1.94 3.13 5.63 5.05 5.90 0.32", "Ga 27 (4 O) 1.99 14.5 20.7 20.6 21.4 0.48", "In 4 (5 O) 2.63 -77 156 152 167 0.37", "O 158 (InGaZn) 2.94 6.07 6.17 5.71 6.35 0.31", "In 16 (4 O) 2.98 -204 -160 -158 -172 0.77", "O 145 (Ga2Zn) 2.98 6.11 7.04 6.60 7.19 0.24", "O 164 (InZn2) 3.00 5.27 5.72 5.22 5.91 0.52", "O 82 (InGa2) 3.04 6.37 6.13 5.66 6.36 0.29", "O 127 (Ga2Zn, was InGa2Zn) 3.40 -3.30 4.78 4.34 5.01 0.66", "Zn 59 (4 O) 3.46 35.2 -41.9 -42.2 -44.4 0.40", "Ga 44 (4 O) 3.67 -8.3 -9.4 -9.3 -9.8 0.69", "O 159 (InGa2) 3.75 6.13 5.46 5.09 5.68 0.33", "O 92 (In2Ga) 3.87 5.05 4.04 3.61 4.29 0.64", "In 0 (4 O, was 5 O) 3.88 -344 -375 -368 -402 0.87"]}, "run_times": ["r²SCAN ground state, with core levels and field gradients, in VASP, 2 runs (167 to 168 atoms): 573 to 616 s each on 16 vCPUs (AMD EPYC).", "LAK ground state, with core levels and field gradients, in VASP (167 atoms): 1,094 s on 16 vCPUs (AMD EPYC).", "HSE06 ground state, with core levels and field gradients, in VASP (167 atoms): 4,194 s on 16 vCPUs (AMD EPYC)."]}